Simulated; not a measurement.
{"series": "Capture at the (0/-1) level of Zr_Ga in β-Ga₂O₃, alone and with a neighbouring defect", "what_changes": "the neighbour", "about": "These values are gathered from the members' own records, and the series may have further members that aren't given here. A pair of members is compared in the methods that have both. The methods disagree on it if two put it in opposite orders, each by more than any stated margin, and it's otherwise too close to tell if one is within that margin. Signs are counted likewise. A percentage is null where the mean size is within the margin. Agreement between methods doesn't show that they're right.", "quantities": [{"quantity": "the level above the valence band, in eV", "methods_and_checks": ["DFT, in supercells of 120 to 224 sites, with the screened hybrid HSE06, r²SCAN with 1/ε∞ of exact exchange (DD-r²SCAN), the middle-range hybrid HISS and plain r²SCAN. Each has its own band edges and its own curves, along the line between the two charges' minima. A small v is a vacancy. HSE06's levels passed their lab check, missing 55 measured ones, mostly in Si, Ge and GaN, by 0.13 eV on average (10% of the gap), while HISS's and r²SCAN's failed it. HSE06's differences within a host missed by 0.14 eV, nearly their own mean size, its only three in oxides were about 0.4 eV too shallow, and no gate oxide or silicon nitride was checked."], "members": [{"member": "Zr_Ga–v_Ga", "note": "It lies on site 1 of Ga's 2 kinds (4 O at a mean 1.84 Å in the crystal) and site 1 of Ga's 2 kinds (4 O at a mean 1.84 Å in the crystal). -1 is never the stable charge. Its own record has further notes. In Zr_Ga–v_Ga(0), Zr has left its site. In Zr_Ga–v_Ga(-1), Zr has left its site. Its -1 is a form that was reached from a neighbouring charge, 0.21 eV (5% of the gap) under the search's, and other members may have such a form uncounted.", "HSE06": 1.89, "DD-r²SCAN": 2.74, "HISS": 2.58, "r²SCAN": 1.02}, {"member": "Li_Ga–Zr_Ga", "note": "It lies on site 2 of Ga's 2 kinds (6 O at a mean 2.00 Å in the crystal) and site 2 of Ga's 2 kinds (6 O at a mean 2.00 Å in the crystal). Its own record has further notes.", "HSE06": 1.15, "DD-r²SCAN": 1.96, "HISS": 1.8, "r²SCAN": 0.42}, {"member": "C_O–Zr_Ga", "note": "Its own record has further notes.", "HSE06": 3.04, "DD-r²SCAN": 3.86, "HISS": 3.75, "r²SCAN": 2.27}, {"member": "Zr_Ga–O_i", "note": "It lies on site 2 of Ga's 2 kinds (6 O at a mean 2.00 Å in the crystal). 0 is never the stable charge. Its own record has further notes.", "HSE06": 2.23, "DD-r²SCAN": 2.93, "HISS": 2.77, "r²SCAN": 1.46}], "agreement": {"margin": 0.03, "all methods": {"on_each_member's_sign": {"agree": 4, "disagree": 0}, "on_each_pair's_order": {"agree": 6, "disagree": 0}}, "DD-r²SCAN against HSE06": {"on_each_member's_sign": {"agree": 4, "disagree": 0}, "on_each_pair's_order": {"agree": 6, "disagree": 0}, "mean_difference": 0.795, "mean_absolute_difference_as_percent_of_the_mean_size": 38.3, "mean_absolute_difference_in_changes_between_members_as_percent_of_their_mean_size": 7.7}, "HISS against HSE06": {"on_each_member's_sign": {"agree": 4, "disagree": 0}, "on_each_pair's_order": {"agree": 6, "disagree": 0}, "mean_difference": 0.648, "mean_absolute_difference_as_percent_of_the_mean_size": 31.2, "mean_absolute_difference_in_changes_between_members_as_percent_of_their_mean_size": 9.2}, "r²SCAN against HSE06": {"on_each_member's_sign": {"agree": 4, "disagree": 0}, "on_each_pair's_order": {"agree": 6, "disagree": 0}, "mean_difference": -0.785, "mean_absolute_difference_as_percent_of_the_mean_size": 37.8, "mean_absolute_difference_in_changes_between_members_as_percent_of_their_mean_size": 7.0}}}, {"quantity": "the mean of the two charges' relaxation energies, in eV", "methods_and_checks": ["DFT, in supercells of 120 to 224 sites, with the screened hybrid HSE06, r²SCAN with 1/ε∞ of exact exchange (DD-r²SCAN), the middle-range hybrid HISS and plain r²SCAN. Each has its own band edges and its own curves, along the line between the two charges' minima. A small v is a vacancy. These missed their lab check: 20 in HSE06, mostly in GaN, were too large by 0.17 eV on average (53% of their mean), as an offset and not a factor, though changes within a host were good to 28%."], "members": [{"member": "Zr_Ga–v_Ga", "note": "It lies on site 1 of Ga's 2 kinds (4 O at a mean 1.84 Å in the crystal) and site 1 of Ga's 2 kinds (4 O at a mean 1.84 Å in the crystal). -1 is never the stable charge. Its own record has further notes. In Zr_Ga–v_Ga(0), Zr has left its site. In Zr_Ga–v_Ga(-1), Zr has left its site. Its -1 is a form that was reached from a neighbouring charge, 0.21 eV (5% of the gap) under the search's, and other members may have such a form uncounted. r²SCAN's rests on an extended curve.", "DD-r²SCAN": 1.39, "HISS": 1.44, "r²SCAN": 0.9}, {"member": "Li_Ga–Zr_Ga", "note": "It lies on site 2 of Ga's 2 kinds (6 O at a mean 2.00 Å in the crystal) and site 2 of Ga's 2 kinds (6 O at a mean 2.00 Å in the crystal). Its own record has further notes. r²SCAN's rests on an extended curve.", "HSE06": 1.17, "DD-r²SCAN": 1.39, "HISS": 1.47}, {"member": "C_O–Zr_Ga", "note": "Its own record has further notes.", "HSE06": 0.97, "DD-r²SCAN": 1.02, "HISS": 1.05, "r²SCAN": 0.91}, {"member": "Zr_Ga–O_i", "note": "It lies on site 2 of Ga's 2 kinds (6 O at a mean 2.00 Å in the crystal). 0 is never the stable charge. Its own record has further notes.", "HSE06": 1.89, "DD-r²SCAN": 2.04, "HISS": 2.1, "r²SCAN": 1.62}]}, {"quantity": "the classical barrier to capturing an electron, in eV, where the level is in the gap and the curves give one under 2.5", "methods_and_checks": ["DFT, in supercells of 120 to 224 sites, with the screened hybrid HSE06, r²SCAN with 1/ε∞ of exact exchange (DD-r²SCAN), the middle-range hybrid HISS and plain r²SCAN. Each has its own band edges and its own curves, along the line between the two charges' minima. A small v is a vacancy. These missed their lab check: half of 16 in HSE06 were 0.12 to 2.3 eV where the measured activation energy is under 0.09, so a high one doesn't show that the real capture is slow."], "members": [{"member": "Zr_Ga–v_Ga", "note": "It lies on site 1 of Ga's 2 kinds (4 O at a mean 1.84 Å in the crystal) and site 1 of Ga's 2 kinds (4 O at a mean 1.84 Å in the crystal). -1 is never the stable charge. Its own record has further notes. In Zr_Ga–v_Ga(0), Zr has left its site. In Zr_Ga–v_Ga(-1), Zr has left its site. Its -1 is a form that was reached from a neighbouring charge, 0.21 eV (5% of the gap) under the search's, and other members may have such a form uncounted. HSE06's, DD-r²SCAN's and HISS's rest on an extended curve."}, {"member": "Li_Ga–Zr_Ga", "note": "It lies on site 2 of Ga's 2 kinds (6 O at a mean 2.00 Å in the crystal) and site 2 of Ga's 2 kinds (6 O at a mean 2.00 Å in the crystal). Its own record has further notes."}, {"member": "C_O–Zr_Ga", "note": "Its own record has further notes.", "HSE06": 0.01, "HISS": 0.08, "r²SCAN": 0.01}, {"member": "Zr_Ga–O_i", "note": "It lies on site 2 of Ga's 2 kinds (6 O at a mean 2.00 Å in the crystal). 0 is never the stable charge. Its own record has further notes.", "HSE06": 0.05, "DD-r²SCAN": 0.01, "HISS": 0.0}]}, {"quantity": "the classical barrier to capturing a hole, in eV, where the level is in the gap and the curves give one under 2.5", "methods_and_checks": ["DFT, in supercells of 120 to 224 sites, with the screened hybrid HSE06, r²SCAN with 1/ε∞ of exact exchange (DD-r²SCAN), the middle-range hybrid HISS and plain r²SCAN. Each has its own band edges and its own curves, along the line between the two charges' minima. A small v is a vacancy. These missed their lab check: half of 16 in HSE06 were 0.12 to 2.3 eV where the measured activation energy is under 0.09, so a high one doesn't show that the real capture is slow."], "members": [{"member": "Zr_Ga–v_Ga", "note": "It lies on site 1 of Ga's 2 kinds (4 O at a mean 1.84 Å in the crystal) and site 1 of Ga's 2 kinds (4 O at a mean 1.84 Å in the crystal). -1 is never the stable charge. Its own record has further notes. In Zr_Ga–v_Ga(0), Zr has left its site. In Zr_Ga–v_Ga(-1), Zr has left its site. Its -1 is a form that was reached from a neighbouring charge, 0.21 eV (5% of the gap) under the search's, and other members may have such a form uncounted. HSE06's, DD-r²SCAN's, HISS's and r²SCAN's rest on an extended curve.", "HSE06": 0.09, "r²SCAN": 0.0}, {"member": "Li_Ga–Zr_Ga", "note": "It lies on site 2 of Ga's 2 kinds (6 O at a mean 2.00 Å in the crystal) and site 2 of Ga's 2 kinds (6 O at a mean 2.00 Å in the crystal). Its own record has further notes. HSE06's, DD-r²SCAN's, HISS's and r²SCAN's rest on an extended curve.", "HSE06": 0.0, "HISS": 0.03, "r²SCAN": 0.0}, {"member": "C_O–Zr_Ga", "note": "Its own record has further notes."}, {"member": "Zr_Ga–O_i", "note": "It lies on site 2 of Ga's 2 kinds (6 O at a mean 2.00 Å in the crystal). 0 is never the stable charge. Its own record has further notes. HSE06's, DD-r²SCAN's, HISS's and r²SCAN's rest on an extended curve.", "r²SCAN": 0.04}]}]}